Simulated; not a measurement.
{"formula": "V8Cr", "space_group": "I4/mmm", "property": "phonon-limited electrical resistivity", "method": {"name": "An attempt at harmonic phonons and their coupling to the electrons by linear response in r²SCAN, without spin–orbit coupling", "program": "dft", "known_error": "In our tests, several metals that have been made had an imaginary phonon in PBEsol, and of the 48 that didn't, three had one in r²SCAN."}, "notes": ["The run wasn't on the structure given, but on the one to which it relaxes again in r²SCAN without moments.", "The remaining notes are on the crystal's structure and ground state.", "r²SCAN puts the magnetic metals Cr, Fe and Co too low in energy beside many of their compounds, so one that has been made can seem unstable, most of all where that element is among its competing phases."], "caution": "The crystal's structure or ground state is in some doubt; see the notes after the results.", "values": {"resistivity_300K_microohm_cm": null}, "structure": {"cell": {"a": 8.938, "c": 2.962}, "sites": [["V", "8h", 0.338, 0.338, 0], ["V", "8i", 0.3332, 0, 0], ["Cr", "2a", 0, 0, 0]], "relaxed_in": "r²SCAN", "starting_structure": "a calculated one from the Alexandria database"}, "ground_state": {"method": "r²SCAN", "program": "dft", "energy_above_hull_meV_per_atom": 10, "magnetic_order": "antiferromagnetic"}, "notes_on_the_results": {"notes": ["No value is given. The ground state has moments, which a run in PBEsol didn't keep, and this calculation is of the crystal without them.", "In r²SCAN it has an imaginary harmonic phonon, of 5.1i meV at q = (1, 0, 0) in the reciprocal axes of the cell that is given. The crystal may distort, or be held by its atoms' own motion, or the functional may be wrong. In that phonon, V has 100% of the atoms' mean square displacement. That displacement is 100% in the plane of a and b. Of the mean square motion between V and its nearest neighbours (V and Cr), 28% is along the bonds and the rest across them.", "The remaining notes are on the crystal's structure and ground state.", "DFT often gives a metal weak moments that the real one lacks, so this one's may not be real.", "In its magnetic order, a distortion strains the crystal by up to 2.1% and shifts atoms by up to 0.02 Å, which is averaged out in the structure that is given."]}, "run_times": {"this_property": ["r²SCAN single point, 2 runs (9 atoms): 6 s (81 k-points) and 20 s (768 k-points) on 4 vCPUs (Intel Xeon).", "r²SCAN relaxation (9 atoms, 375 k-points, 7 steps): 26 s on 4 vCPUs (Intel Xeon).", "r²SCAN DFPT electron–phonon coupling with its ground state, Boltzmann resistivity and Eliashberg equations, stopped early after an imaginary phonon (9 atoms, 192 k-points, 24-point q-mesh): 2.4 min on 60 vCPUs (Intel Xeon).", "Together these used 2.4 vCPU-hours."]}}